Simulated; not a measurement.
{"formula": "AuS2O6F2", "space_group": "P-1", "property": "relaxed structure and formation energy", "method": {"name": "r²SCAN+rVV10", "program": "dft", "known_error": "On crystals of molecules or chains in our tests, it missed measured formation enthalpies by 0.07 eV per atom and volumes by 3% on average. Its competing phases and elements may have used one too. Put on one zero, their energies agreed within 0.13 meV per atom in nine of ten, but about one magnetic run in fifty ended in another state."}, "notes": ["A learned potential took the relaxation's first steps, and DFT finished it. No distortion of lower symmetry was looked for, except any that an order of spins or orbitals brings, so the crystal may be unstable against one.", "The values with spin–orbit coupling rest on a further run, with no atom moved and the spins started along c. All the others leave it out.", "The hull is built from a list of measured and predicted phases of these elements, in the same method. Most of those were relaxed by a learned potential and then loosely by DFT, which in a few left the potential's cell as it was.", "In our tests the cohesive energies of 22 transition metals missed by 0.4 eV per atom on average, and a compound carries its elements' errors in proportion.", "A label such as O1 counts that element's sites, in the structure's order.", "The formation energy is relative to fcc Au, orthorhombic S₈, O₂ molecules and F₂ molecules.", "Our list of phases has no other structure of this formula, so none was compared.", "Its gap is called direct or indirect in the zone of the magnetic cell, which is twice as large as the crystal's primitive cell and folds its bands.", "Without a U, the gap in r²SCAN+rVV10 of a compound with moments on an open d shell can be several times too narrow.", "r²SCAN+rVV10 can choose the wrong magnetic order, or give one to a crystal that really has none."], "caution": "Some of these results are doubtful; see the notes after them.", "values": {"formation_energy_eV_per_atom": -1.24, "energy_above_hull_meV_per_atom": 34, "cohesive_energy_eV_per_atom": 3.86, "band_gap_eV": 1.21, "gap_is_direct": false, "least_direct_gap_eV": 1.28, "density_g_per_cm3": 4.22, "volume_Å3_per_atom": 14.14, "magnetic_order": "antiferromagnetic", "kind_of_order_is_decided_in_this_method": true, "net_moment_μB_per_formula_unit": 0.0, "formation_energy_with_spin_orbit_eV_per_atom": -1.239, "band_gap_with_spin_orbit_eV": 1.15, "dimensions_of_bonding": 1, "is_polar": false, "nearest_neighbours_Å": {"S–O": 1.42, "S–F": 1.56, "Au–O": 2.14}, "neighbours": {"Au": "6 O (2 at 2.14, 2 at 2.15 and 2 at 2.89 Å) [AuO₄ square; 2 more O at 3.37 Å]", "S": "3 O (1 at 1.42 and 2 at 1.47 Å) and 1 F at 1.56 Å", "O1": "1 S at 1.47 Å and 1 Au at 2.14 Å (S–O–Au 128°)", "O2": "1 S at 1.42 Å and 1 Au at 2.89 Å (S–O–Au 117°)", "O3": "1 S at 1.47 Å and 1 Au at 2.15 Å (S–O–Au 127°)", "F": "1 S at 1.56 Å"}, "lowest_mixture_of_other_formulas": [{"formula": "AuSO4", "space_group": "Pbca", "share_of_atoms": 0.545, "formation_energy_eV_per_atom": -0.943, "structure_is_from": "the Materials Project"}, {"formula": "SO2F2", "space_group": "P4_12_12", "share_of_atoms": 0.455, "formation_energy_eV_per_atom": -1.669, "structure_is_from": "the Materials Project"}], "energy_above_that_mixture_meV_per_atom": 34}, "structure": {"cell": {"a": 4.863, "b": 5.053, "c": 6.986, "alpha": 91.05, "beta": 96.29, "gamma": 114}, "sites": [["Au", "1a", 0, 0, 0], ["S", "2i", 0.3306, 0.6906, 0.7497], ["O", "2i", 0.0537, 0.6778, 0.8229], ["O", "2i", 0.3677, 0.4255, 0.7577], ["O", "2i", 0.4033, 0.0407, 0.1828], ["F", "2i", 0.2728, 0.7379, 0.5319]], "relaxed_in": "r²SCAN+rVV10", "before_relaxation": {"source": "a calculated one from the Alexandria database", "space_group": "P-3", "cell": {"a": 5.256, "c": 7.374}, "sites": [["Au", "1a", 0, 0, 0], ["S", "2d", "1/3", "2/3", 0.2295], ["O", "6g", 0.0638, 0.3956, 0.1829], ["F", "2d", "1/3", "2/3", 0.445]]}}, "notes_on_the_results": {"notes": ["The crystal's relaxation began in space group P-3 with 11 atoms in the primitive cell, and didn't keep that symmetry.", "Through its 6 O, Au shares corners with 6 S. Through its 3 O and 1 F, S shares corners with 3 Au.", "The strongest bonds, judged by their lengths, form chains, and the shortest contact between those is F–F at 2.74 Å.", "Against the structure on which the magnetic orders were first compared, the lowest one's relaxation strains the crystal by up to 9.7% and shifts atoms by up to 0.58 Å."]}, "run_times": {"relaxation_and_ground_state": ["The learned potential PET-MAD, first guess at the structure, which DFT may not use (11 atoms): 9 s on 4 vCPUs (Intel Xeon).", "r²SCAN+rVV10 single point, 3 runs (11 atoms): from 7 s (72 k-points, spin-polarised) to 11 s (150 k-points, spin-polarised, light settings) on 4 vCPUs (AMD EPYC), summing to 26 s.", "r²SCAN+rVV10 single point, 9 runs (spin-polarised): from 6 s (11 atoms, 192 k-points, light settings) to 21 s (22 atoms, 96 k-points, light settings) on 16 vCPUs, summing to 2.2 min.", "r²SCAN+rVV10 relaxation, 8 runs (spin-polarised): from 10 s (22 atoms, 36 k-points, 2 steps) to 2.6 min (22 atoms, 150 k-points, 22 steps) on 16 vCPUs (AMD EPYC), summing to 6.8 min.", "r²SCAN+rVV10 single point with band energies, 3 runs (22 atoms, spin-polarised): from 10 s (24 k-points, bands at 12 k-points) to 54 s (144 k-points, bands at 140 k-points) on 16 vCPUs (AMD EPYC), summing to 86 s.", "r²SCAN+rVV10+SOC single point with band energies (22 atoms, 24 k-points, bands at 12 k-points): 1.7 min on 16 vCPUs (AMD EPYC).", "Together these used 3.3 vCPU-hours."]}}